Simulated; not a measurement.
{"formula": "LaAl3", "space_group": "P6_3/mmc", "property": "Bader charges", "method": {"name": "r²SCAN, with Bader's analysis of the density", "program": "our DFT code", "known_error": "In our tests on over 100 crystals, our DFT code's and VASP's mean charges of an element differed by 0.01 e in the median, and by about 0.3 e at most, in perchlorates, where our DFT code's match a calculation with all the electrons."}, "notes": ["Sites are numbered by element in the order of the structure's list, and are given only where an element's atoms differ by 0.05 e or more.", "A Bader charge is not an oxidation state: in a salt it's usually smaller, and in an alloy it also counts how the atoms share the space.", "Our own script averages the atoms' charges, and gives any maximum of the density on a bond between two like atoms of a non-metal or metalloid to those atoms.", "Electrons between the atoms, as in an electride, count as an atom's unless the density has a maximum there.", "The remaining notes are on the crystal's structure and ground state.", "A crystal with this formula and space group has been made, but this one began from another, predicted structure, and needn't have the same arrangement of atoms."], "values": {"mean_charges_e": {"La": 1.14, "Al": -0.38}, "charges_of_unlike_sites_e": {"La1": 1.25, "La2": 1.08, "Al1": -0.42, "Al2": -0.41, "Al3": -0.53, "Al4": -0.34}, "mean_basin_volumes_Å3": {"La": 23.7, "Al": 20.2}}, "structure": {"cell": {"a": 5.684, "c": 18.103}, "sites": [["La", "2c", "1/3", "2/3", 0.25], ["La", "4f", "1/3", "2/3", 0.0385], ["Al", "2a", 0, 0, 0], ["Al", "2b", 0, 0, 0.25], ["Al", "2d", "1/3", "2/3", 0.75], ["Al", "12k", 0.1683, 0.3366, 0.6285]], "relaxed_in": "r²SCAN", "starting_structure": "a calculated one from the Alexandria database"}, "ground_state": {"method": "r²SCAN", "program": "our DFT code", "energy_above_hull_meV_per_atom": 52, "magnetic_order": "none"}, "notes_on_the_results": {"notes": ["The remaining notes are on the crystal's structure and ground state.", "The crystal lies 52 meV per atom above another structure of this formula, one from the Materials Project in space group P6_3/mmc too but with its atoms arranged differently."]}, "run_times": {"this_property": ["Our DFT code, r²SCAN single point with Bader charges (24 atoms, 243 k-points): 17 s on 16 vCPUs (Intel Xeon)."]}}